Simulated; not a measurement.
{"formula": "Hf3IrCu2Al3", "space_group": "P-62m", "property": "surface energy and work function", "of": {"face": "(0 0 0 1)", "terminations": ["Cu2Al3, with Hf3Ir at 2.03 Å beneath it as cut", "Hf3Ir, with Cu2Al3 at 2.03 Å beneath it as cut"]}, "method": {"name": "r²SCAN on a slab", "program": "dft", "known_error": "In our r²SCAN tests, work functions were 0.2 eV too low on average and up to 0.7 (37 faces of 16 crystals), and five elements' mean surface energies within 21% of measurement; compounds' are untested."}, "notes": ["The surface stress is rough: in our test on one face of a metal, it went from 0.8 to 1.9 N/m with the mesh and the thickness.", "The cut breaks 24.7 Hf–Al (2.96 to 3.12 Å), 16.5 Hf–Cu (2.81 Å) and 8.2 Ir–Al (2.59 Å) bonds per nm², for the two new faces together.", "The slab's two sides differ, so its energy and stress are their means, and any pair of numbers is in the order of the terminations.", "The slab is bare and stoichiometric. A learned potential (PET-OMat) chose its cut and starting positions, from which r²SCAN relaxed it, with its middle held. A reconstruction may have been missed, and no other thickness was tried.", "The values leave out spin–orbit coupling."], "values": {"mean_surface_energy_J_per_m2": 2.28, "work_function_eV": [4.73, 4.52], "mean_tensile_surface_stress_averaged_over_directions_N_per_m": 2.2, "outer_atoms_move_out_from_slab_middle_A": [{"Cu": -0.07, "Al": 0.01}, {"Hf": -0.1, "Ir": -0.05}]}, "structure": {"cell": {"a": 6.482, "c": 4.067}, "sites": [["Hf", "3f", 0.4205, 0, 0], ["Ir", "1a", 0, 0, 0], ["Cu", "2d", "1/3", "2/3", 0.5], ["Al", "3g", 0.7529, 0, 0.5]], "relaxed_in": "r²SCAN", "starting_structure": "a calculated one from the Open Quantum Materials Database", "slab": {"atoms": 27, "thickness_A": 12.2, "surface_cell": {"a": 6.48, "b": 6.48, "gamma": 120.0}}}, "ground_state": {"method": "r²SCAN", "program": "dft", "energy_above_hull_meV_per_atom": 0, "magnetic_order": "none"}, "run_times": {"this_property": ["The learned potential PET-OMat, first guess at the structure, which DFT may not use (9 atoms): 6 s on 4 vCPUs (Intel Xeon).", "The learned potential PET-OMat, screening and relaxations of candidate slabs, 3 runs (at most 112 atoms): from 32 s (1 face) to 2.8 min (11 faces) on 16 vCPUs (AMD EPYC), summing to 4.3 min.", "r²SCAN relaxation in a fixed cell, 3 runs (cell with vacuum): from 51 s (27 atoms, 36 k-points, 5 steps) to 3.2 min (45 atoms, 25 k-points, 6 steps) on 16 vCPUs (Intel Xeon), summing to 6.1 min.", "r²SCAN single point, 3 runs (cell with vacuum): from 68 s (27 atoms, 81 k-points) to 5.2 min (45 atoms, 64 k-points) on 16 vCPUs (Intel Xeon), summing to 8.1 min.", "r²SCAN single point, 3 runs (9 atoms): from 55 s (1,296 k-points) to 3.7 min (1,664 k-points) on 4 vCPUs (Intel Xeon), summing to 8.1 min.", "Together these used 5.5 vCPU-hours.", "These runs were for 3 cuts of its faces together."]}}